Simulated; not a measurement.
{"formula": "Ag9Si2O8(NO3)", "space_group": "P1", "property": "spin–orbit splittings at the band edges", "method": {"name": "r²SCAN with spin–orbit coupling", "program": "dft", "known_error": "In our tests on 11 semiconductors with no atom heavier than tellurium, r²SCAN's split-off energies were typically 5% under the measured ones (in Carrier and Wei, arXiv:cond-mat/0403409), while its gaps are usually too narrow, and its spin splittings have had only one test against measurement (Sakano et al., arXiv:1205.3005)."}, "notes": ["The bands, and so the gap, were made self-consistent with spin–orbit coupling, with no atom moved.", "Coordinates of k are in the reciprocal axes of the conventional cell.", "The remaining notes are on the crystal's structure and ground state.", "r²SCAN puts Cu's and Ag's filled d levels too high, so such a compound's gap is typically 0.8 to 1.5 eV too narrow, and can close."], "caution": "The crystal's structure or ground state is in some doubt; see the notes after the results.", "values": {"r²SCAN_gap_without_the_coupling_eV": 0.6, "r²SCAN_gap_with_the_coupling_eV": 0.59, "valence_top_at": "near k = (0.5, −0.25, 0.25)", "conduction_bottom_at": "Γ", "valence_spin_splitting_meV": 3, "conduction_spin_splitting_meV": 0, "conduction_spin_splitting_coefficient_α_eV_Å": "under 0.05"}, "structure": {"cell": {"a": 5.811, "b": 6.733, "c": 8.61, "alpha": 104.43, "beta": 97.02, "gamma": 98.06}, "sites": [["Ag", "1a", 0, 0, 0], ["Ag", "1a", -0.0169, 0.4081, 0.9589], ["Ag", "1a", 0.1524, 0.7298, 0.6265], ["Ag", "1a", 0.252, 0.2239, 0.6318], ["Ag", "1a", 0.2696, 0.8986, 0.3513], ["Ag", "1a", 0.4895, 0.2116, 0.9783], ["Ag", "1a", 0.6951, 0.5005, 0.617], ["Ag", "1a", 0.7213, 0.1755, 0.3201], ["Ag", "1a", 0.8171, 0.6733, 0.3361], ["Si", "1a", 0.2498, 0.3836, 0.2987], ["Si", "1a", 0.7249, 0.0231, 0.6611], ["N", "1a", 0.4943, 0.7156, 0.9903], ["O", "1a", 0.0928, 0.528, 0.2179], ["O", "1a", 0.0981, 0.1461, 0.2607], ["O", "1a", 0.3696, 0.5942, 0.8638], ["O", "1a", 0.3178, 0.4844, 0.4958], ["O", "1a", 0.4805, 0.0311, 0.7378], ["O", "1a", 0.4091, 0.8575, 0.0767], ["O", "1a", 0.4948, 0.3786, 0.2224], ["O", "1a", 0.6576, 0.925, 0.4641], ["O", "1a", 0.7037, 0.6972, 1.0304], ["O", "1a", 0.8786, 0.8759, 0.7414], ["O", "1a", 0.8797, 0.2604, 0.7007]], "relaxed_in": "r²SCAN", "starting_structure": "a calculated one from the Materials Project"}, "ground_state": {"method": "r²SCAN", "program": "dft", "energy_above_hull_meV_per_atom": 8, "magnetic_order": "none"}, "notes_on_the_results": {"notes": ["Without the coupling, neither edge is a threefold level that lies clear of the other bands, so no split-off energy is given.", "Spins at the valence edge: the band's two branches lie 3.4 meV apart. The edge is a valley away from the k-points at which time reversal makes them meet, so it has no linear coefficient.", "Spins at the conduction edge: the band's two branches lie within 1 meV of each other. Near Γ they have no splitting that is linear in k, or one with a coefficient under 0.05 eV Å. The fit gives about 0.005, which is too small to be resolved here.", "The remaining notes are on the crystal's structure and ground state.", "The crystal's relaxation moved far from the starting structure."]}, "run_times": {"this_property": ["r²SCAN+SOC single point with band energies (23 atoms, 60 k-points, with a search for the band edges over many further k-points): 2.9 min on 16 vCPUs (AMD EPYC)."]}}